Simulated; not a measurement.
{"formula": "Ti6CuZn5", "space_group": "Cmmm", "property": "magnetic moments under pressure", "method": {"name": "r²SCAN, from cells of slightly less and more volume with the shape and atoms relaxed, at 0 K", "program": "dft", "known_error": "In our tests of r²SCAN on three strongly magnetic metals, the net moment's fall with pressure was within 12% of the measured one in two of them, but three times too small in YFe₂, and in 29 crystals whose d ln m/d ln V was 1 or more, another meta-GGA found no magnetic order in half, and typically differed by a factor of two in the rest."}, "notes": ["The remaining notes are on the crystal's structure and ground state.", "r²SCAN can give a metal moments that are too large, or that the real one lacks, and can choose the wrong order."], "values": {"log_moment_slope_with_log_volume": 2.0, "hydrostatic_bulk_modulus_GPa": 119}, "structure": {"cell": {"a": 4.359, "b": 13.074, "c": 6.421}, "sites": [["Ti", "4k", 0, 0, 0.2455], ["Ti", "8n", 0, 0.3356, 0.2468], ["Cu", "2b", 0.5, 0, 0], ["Zn", "2c", 0.5, 0, 0.5], ["Zn", "4i", 0, 0.1672, 0], ["Zn", "4j", 0, 0.1683, 0.5]], "relaxed_in": "r²SCAN", "starting_structure": "a calculated one from the Alexandria database"}, "ground_state": {"method": "r²SCAN", "program": "dft", "energy_above_hull_meV_per_atom": 39, "magnetic_order": "antiferromagnetic"}, "notes_on_the_results": {"notes": ["With 2% less and more volume (steps of 0.02 in ln V), and the shape and atoms relaxed, in the same magnetic order, the pressure changes by +2.49 and −2.27 GPa, which is a bulk modulus of 119 GPa. Each 1% of volume changes a by 0.25%, b by 0.25% and c by 0.49%.", "The integral of the spin density's size, which is 0.47 μB per atom, changes by −4.04% when squeezed and by +3.98% when stretched, so d ln m/d ln V is 2.00."]}, "run_times": {"this_property": ["r²SCAN relaxation in a fixed cell, 8 runs (12 atoms, 480 k-points, spin-polarised): from 36 s (1 step) to 2.0 min (3 steps) on 16 vCPUs (Intel Xeon), summing to 11 min."]}}